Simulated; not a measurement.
{"formula": "AuSn2", "space_group": "Pbca", "property": "orbital make-up of the electronic states", "method": {"name": "r²SCAN, with Löwdin's projections of the states", "program": "our DFT code", "known_error": "In our tests on 61 crystals, our DFT code and VASP agreed within 0.05 eV on a centre and 1 point on a share nine times in ten, but another choice of orbitals often changes a share by 10 to 60% of itself, and typically moves a centre by 0.1 eV, or by 0.3 for an early metal's d and 0.7 for a metal's p."}, "notes": ["Our DFT code projects the states on free atoms' orbitals, made orthogonal by Löwdin's method, and our own script averages over energy, so counts and shares are approximate.", "A shell's centre is the mean energy of the middle 80% of its filled states, over all its element's atoms, and its marks are the means around their 10% and 90% points. Its count includes its share of the bonds, so a formally empty shell has one too.", "Energies are from the Fermi level, and states are counted down to −12 eV, or −17 for Sn 5s and Sn 5p. A shell may have gaps between its marks, so its centre is a mean and needn't be a level. Weight in a distant band can pull a mark far out, and the centre too.", "Densities of states are of both spins, and are converged to about 5%, except beside narrow peaks and in dips. Those at the Fermi level are averaged over about 0.1 eV, so beside a steep edge they take in its tail.", "The rest of the states lies in shells that aren't named, such as most elements' outer s, or in no orbital, as between the atoms. Most metals' empty p shells aren't projected on, so their neighbours' counts and shares take in part of that weight.", "These states are calculated without spin–orbit coupling, which would split Au 5d and Sn 5p.", "The remaining notes are on the crystal's structure and ground state.", "r²SCAN puts grey tin, the reference for Sn, about 0.1 eV per atom too far below white tin, the metal (against the real difference in Mehl et al., arXiv:2010.07168). So a metal's formation energy can be about 0.1 eV too high for each Sn atom, as our fit to measured intermetallics also finds, with a wide scatter. That changes its energy above the hull only where elemental Sn is a competing phase."], "structure": {"cell": {"a": 6.95, "b": 7.071, "c": 12.044}, "sites": [["Au", "8c", 0.0105, 0.118, 0.1188], ["Sn", "8c", 0.1282, 0.0179, 0.6732], ["Sn", "8c", 0.1452, 0.2592, 0.412]], "relaxed_in": "r²SCAN", "starting_structure": "a measured one from the Crystallography Open Database"}, "values": {"filled_shells": {"Au 5d": {"electrons_per_atom": 9.6, "centre_eV": -5.29, "lower_mark_eV": -6.5, "upper_mark_eV": -4.1}, "Sn 5s": {"electrons_per_atom": 1.6, "centre_eV": -7.07, "lower_mark_eV": -9.8, "upper_mark_eV": -2.4}, "Sn 5p": {"electrons_per_atom": 2.5, "centre_eV": -3.13, "lower_mark_eV": -7.5, "upper_mark_eV": -0.5}}, "states_at_the_fermi_level_per_eV_per_atom": 0.32, "mean_states_per_eV_per_atom_in_ranges_from_the_fermi_level": {"−1.5 to 0 eV": 0.46, "−0.3 to 0 eV": 0.37, "0 to 0.3 eV": 0.26, "0 to 1.5 eV": 0.35}, "shares_at_the_fermi_level_percent": {"Sn 5p": 75, "Sn 5s": 11, "Au 5d": 6, "the rest": 8}, "states_at_the_fermi_level_per_eV_per_atom_of_its_element": {"Au 5d": 0.063, "Sn 5s": 0.051, "Sn 5p": 0.37}}, "ground_state": {"method": "r²SCAN", "program": "our DFT code", "energy_above_hull_meV_per_atom": 8, "magnetic_order": "none"}, "notes_on_the_results": {"notes": ["Within 1.5 eV of the Fermi level the density of states, per eV and atom and averaged over about 0.1 eV, is highest (0.51) at −1.35 eV. Within 1.5 eV of the Fermi level it is lowest (0.24) at +0.15 eV."]}, "run_times": {"this_property": ["Our DFT code, r²SCAN single point with density of states (24 atoms, 75 k-points, 600-point k-mesh for the density of states): 66 s on 16 vCPUs (AMD EPYC)."]}}